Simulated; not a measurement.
{"title": "The residual resistivity of Mo2N (fcc metal with ordered N in half of its octahedral holes) with vacancies on sites of Mo, 12.0 for each 100 of all its sites, which is 18% of its Mo sites", "composition, at.%": {"Mo": 62.1, "N": 37.9}, "the perfect crystal": "Mo2N (fcc metal with ordered N in half of its octahedral holes), I4_1/amd (141)", "series": ["The residual resistivity of Mo2N (fcc metal with ordered N in half of its octahedral holes) with vacancies on sites of Mo", "The residual resistivity of Mo2N (fcc metal with ordered N in half of its octahedral holes) with defects, about 12 for each 100 of all the crystal's sites", "The residual resistivity of nitrides with vacancies on sites of the other element, about 12 for each 100 of all the crystal's sites"], "method": "The Kubo–Greenwood formula, summed by our own script on the levels and velocities of plane-wave PAW DFT in VASP 6.6.1, in r²SCAN, PBEsol and LDA, all on structures that PBEsol relaxed at 520 eV on 2×2×2 k-points. Each method has one self-consistent run on each cell, on 8 other inequivalent k-points, at 400 eV, with a Gaussian smearing of 0.1 eV and the PBE PAW datasets N and Mo. The runs have no spin, and no moments were tried. A periodic cell conducts perfectly by itself, so each one's conductivity, as a mean over directions, was summed with an added scattering rate η of 0.1 to 0.5 eV (a Lorentzian's half width), and fitted to 1/(ρ + aη) + cη. The result is the cells' mean ρ, and the extrapolation is our own. The atoms are at rest, so it leaves out phonons, as well as grain boundaries, surfaces, spin–orbit coupling and localisation beyond the cell.", "structures found by": "Three supercells of different shapes each had 128 Mo and 64 N sites. In each, 23 random Mo atoms were taken out. Each cell was shaken and relaxed on the learned potential PET-MAD, and PBEsol then relaxed its atoms and its cell. The disorder is frozen in, and wasn't annealed. We didn't calculate whether the crystal would hold so much, or would hold it in this form, so a real film may instead have other defects, clusters or a second phase.", "our tests": "We compared about 680 of our results with about 3 defects for each 100 sites, in PBEsol, with the dilute limit by another method and program, which they needn't match exactly. In hosts with ample carriers, about 530 defects with no spin gave a median of 0.99 times that limit, with four fifths between 0.78 and 1.22 times, and all between 0.3 and 2.5. Another 70 weak scatterers, whose limit is under 5 µΩ·cm, gave 0.8 to 2.3 times, and 34 that were run with spin 0.2 to 1.9. In semimetals and other hosts with few carriers, 46 gave 0.1 to 3.3 times. That leaves out the cases that we call unresolved and ten whose guests lay in another place, and no larger amount was compared. The functionals share these errors, so their spread is no bound on them.", "lab check": "This method narrowly passed its lab check on crystals. r²SCAN (or PBEsol, for three with moments) was off by a factor of 1.32 on average, where our limit for passing is 1.35, against the measured residual resistivities of 21 crystals with 2 to 26% of vacancies or solutes. It gave 0.6 to 1.3 times the measured value, but 3.5 times for one nitride whose perfect crystal is unstable. It put in the right order all ten pairs that differ only in amount, and whose measured values differ by over 20%. None had interstitials or exchanged atoms, and none was of NiAl, TiN, Ru, Mo, Rh or Ir.", "doubts": ["Some of these results are doubtful; see the notes after them."], "results": {"r²SCAN": {"the residual resistivity, in µΩ·cm": 178, "the same from each cell alone, µΩ·cm": [163, 186, 186], "the same from η of 0.2 to 0.6 eV, µΩ·cm": 178, "the same for the perfect crystal, which should give zero, µΩ·cm": 6.6, "states at the Fermi level, per eV and atom": 0.49, "the perfect crystal's states there": 0.51}, "PBEsol": {"the residual resistivity, in µΩ·cm": 171, "the same from each cell alone, µΩ·cm": [159, 177, 177], "the same from η of 0.2 to 0.6 eV, µΩ·cm": 171, "the same for the perfect crystal, which should give zero, µΩ·cm": 7.0, "states at the Fermi level, per eV and atom": 0.53, "the perfect crystal's states there": 0.54}, "LDA": {"the residual resistivity, in µΩ·cm": 170, "the same from each cell alone, µΩ·cm": [158, 176, 175], "the same from η of 0.2 to 0.6 eV, µΩ·cm": 170, "the same for the perfect crystal, which should give zero, µΩ·cm": 7.0, "states at the Fermi level, per eV and atom": 0.53, "the perfect crystal's states there": 0.54}}, "the methods' range, as % of their mean": 5, "the resistivity over the number of defects for each 100 of all the sites, µΩ·cm": {"r²SCAN": 15, "PBEsol": 14, "LDA": 14}, "each element's rough share of the states at the Fermi level within the atoms' spheres, in r²SCAN, %": {"Mo": 93, "N": 7}, "the relaxed cells, in PBEsol": {"density, g/cm³": 8.32, "the perfect crystal's density, g/cm³": 9.58, "swelling over the perfect crystal with as many sites, % by volume (unsure by 0.5 points or more)": -4.0, "the largest principal strain of any cell against the perfect crystal, at equal volumes, % (unsure by up to 2 points)": 1.2, "rms move of the atoms from their sites, Å": 0.14, "shortest and typical distance from an atom of the first element to the nearest of the second, Å": {"N–N": [2.56, 2.78], "N–Mo": [1.84, 2.03], "Mo–Mo": [2.53, 2.72]}}, "the first cell": {"vectors, Å": [[-6.215, -10.375, -3.994], [10.331, -6.214, -3.98], [2.076, -6.232, 11.993]], "atoms, Å": [["N", 2.04, -14.59, -3.8], ["N", 2.08, -12.3, -1.87], ["N", 2.06, -18.67, 3.98], ["N", 2.13, -16.64, 6.08], ["N", 4.11, -16.53, -0.08], ["N", 4.09, -14.5, 2.01], ["N", 6.12, -14.49, -3.93], ["N", 6.15, -12.44, -2.0], ["N", 6.07, -18.71, 4.01], ["N", 6.16, -16.56, 6.1], ["N", -4.18, -12.44, -0.03], ["N", 6.19, -16.6, -1.97], ["N", -2.07, -10.44, -3.96], ["N", -2.05, -8.32, -2.02], ["N", -2.17, -14.53, 4.03], ["N", -2.12, -12.48, 5.89], ["N", 0.04, -12.42, 0.03], ["N", 0.07, -10.31, 1.97], ["N", 2.09, -10.62, -4.0], ["N", 2.1, -8.25, -2.15], ["N", 2.06, -14.59, 3.87], ["N", 2.05, -12.44, 6.08], ["N", 4.09, -12.43, -0.09], ["N", 4.08, -10.34, 2.11], ["N", 6.08, -10.36, -3.87], ["N", 6.16, -8.28, -1.93], ["N", 6.21, -14.54, 3.92], ["N", 6.18, -12.47, 5.91], ["N", 8.37, -12.44, 0.0], ["N", 8.34, -10.39, 1.94], ["N", -2.03, -10.39, 4.02], ["N", 8.35, -14.55, 1.97], ["N", 0.04, -8.25, -0.17], ["N", 0.02, -6.2, 2.05], ["N", 0.0, -12.46, 8.01], ["N", -0.04, -10.34, 9.87], ["N", 2.04, -10.38, 4.34], ["N", 2.05, -8.32, 5.85], ["N", 4.08, -8.3, 0.04], ["N", 4.16, -6.21, 2.11], ["N", 4.15, -12.48, 7.92], ["N", 2.03, -4.13, -1.91], ["N", 6.15, -10.39, 4.02], ["N", 6.15, -8.31, 5.91], ["N", 8.32, -8.32, 0.04], ["N", 2.05, -16.57, -1.99], ["N", 8.24, -12.43, 8.15], ["N", 6.22, -4.01, -2.03], ["N", 10.35, -10.36, 3.96], ["N", 4.11, -18.67, 1.99], ["N", -0.01, -4.07, -0.12], ["N", 0.0, -2.09, 2.13], ["N", 0.0, -8.34, 8.15], ["N", 10.35, -12.37, 6.05], ["N", 2.03, -6.2, 3.96], ["N", 1.95, -4.14, 6.07], ["N", 4.17, -4.18, -0.16], ["N", -2.07, -12.47, -1.88], ["N", 4.07, -8.32, 7.98], ["N", -2.17, -16.62, 5.96], ["N", 0.01, -16.56, 0.02], ["N", 0.03, -14.52, 2.03], ["N", 12.36, -12.42, 7.89], ["N", 4.08, -14.47, -5.96], ["Mo", 4.05, -14.66, -3.94], ["Mo", 4.23, -14.41, 0.01], ["Mo", 2.18, -12.53, -3.74], ["Mo", 0.08, -12.45, -1.97], ["Mo", 4.14, -16.59, 1.97], ["Mo", 6.2, -16.56, 0.13], ["Mo", 6.24, -16.61, 3.96], ["Mo", 6.26, -14.49, -1.83], ["Mo", -2.06, -8.29, 0.06], ["Mo", -2.07, -8.27, 3.84], ["Mo", 6.21, -14.5, 1.85], ["Mo", 4.18, -12.32, -5.99], ["Mo", -2.08, -12.52, 8.0], ["Mo", 6.19, -12.4, -4.09], ["Mo", -4.17, -12.54, 2.02], ["Mo", -2.04, -12.42, 0.2], ["Mo", -2.03, -12.48, 3.79], ["Mo", 6.11, -18.57, 2.01], ["Mo", -2.03, -10.41, -1.88], ["Mo", 0.06, -10.5, -3.94], ["Mo", -0.02, -10.36, -0.09], ["Mo", -2.05, -10.35, 1.93], ["Mo", -2.02, -14.56, 6.1], ["Mo", 0.0, -14.57, 4.1], ["Mo", -0.01, -14.56, 7.89], ["Mo", -4.16, -8.28, -2.06], ["Mo", 0.01, -12.54, 2.03], ["Mo", 2.04, -12.54, 4.06], ["Mo", -0.01, -12.53, 5.94], ["Mo", 2.11, -10.29, -2.09], ["Mo", 4.19, -10.43, 0.03], ["Mo", 2.05, -10.3, 2.3], ["Mo", 2.0, -14.57, 5.96], ["Mo", 4.1, -14.49, 4.06], ["Mo", 0.12, -8.32, -2.18], ["Mo", 4.14, -12.45, 2.05], ["Mo", 6.21, -12.42, 0.06], ["Mo", 6.21, -12.47, 3.82], ["Mo", 4.11, -12.57, 5.88], ["Mo", 6.21, -10.37, -1.81], ["Mo", 8.24, -10.37, -3.98], ["Mo", 8.23, -10.36, -0.13], ["Mo", 6.21, -10.38, 1.94], ["Mo", 6.34, -14.59, 6.0], ["Mo", 8.38, -14.46, 4.06], ["Mo", 6.17, -8.26, -3.97], ["Mo", 4.06, -8.24, -1.94], ["Mo", 8.31, -12.44, 2.09], ["Mo", 10.39, -12.31, 4.15], ["Mo", 8.3, -12.44, 6.01], ["Mo", 8.18, -16.62, 2.17], ["Mo", 0.08, -10.45, 4.05], ["Mo", 8.32, -16.57, 6.11], ["Mo", -0.04, -8.24, 1.88], ["Mo", 0.11, -8.3, 6.1], ["Mo", -2.13, -6.22, -1.92], ["Mo", 2.07, -12.41, 8.12], ["Mo", -0.03, -6.2, -0.05], ["Mo", 8.29, -12.44, -2.06], ["Mo", 4.01, -10.46, 4.17], ["Mo", 4.27, -10.39, 8.09], ["Mo", 1.93, -10.42, 9.83], ["Mo", 4.17, -8.27, 2.04], ["Mo", 6.19, -8.33, 0.13], ["Mo", 6.22, -8.3, 3.85], ["Mo", 4.01, -8.2, 5.93], ["Mo", 2.09, -6.17, -2.06], ["Mo", 6.23, -12.4, 7.98], ["Mo", 4.08, -6.2, 0.02], ["Mo", 2.05, -6.16, 1.99], ["Mo", 6.3, -10.38, 6.12], ["Mo", 8.31, -10.38, 3.98], ["Mo", 8.23, -10.32, 8.04], ["Mo", 8.25, -8.32, 2.12], ["Mo", 4.12, -18.82, -0.04], ["Mo", 2.1, -18.63, 1.91], ["Mo", 10.26, -12.44, 7.94], ["Mo", 8.24, -6.24, -0.06], ["Mo", 6.23, -6.28, 1.9], ["Mo", 6.3, -20.79, 4.03], ["Mo", 2.01, -14.6, -5.91], ["Mo", -0.02, -4.12, 1.96], ["Mo", 2.1, -4.14, 0.11], ["Mo", 2.1, -4.11, 3.97], ["Mo", 1.95, -8.33, 7.91], ["Mo", 0.04, -2.0, 0.04], ["Mo", 8.25, -8.3, -2.03], ["Mo", 2.01, -6.13, 5.91], ["Mo", 4.12, -6.16, 4.17], ["Mo", 4.09, -6.21, 7.88], ["Mo", 4.07, -4.13, 1.98], ["Mo", 0.04, -14.48, -4.12], ["Mo", -2.09, -14.53, 1.99], ["Mo", 4.21, -8.31, 10.07], ["Mo", 6.22, -8.21, 7.93], ["Mo", -2.14, -12.52, -3.97], ["Mo", -4.17, -12.44, -2.1], ["Mo", -0.07, -16.53, 2.09], ["Mo", 2.04, -16.76, 0.09], ["Mo", 2.03, -16.65, 4.12], ["Mo", -0.02, -16.63, 5.96], ["Mo", 4.09, -16.62, -5.96], ["Mo", -4.17, -10.36, -3.97], ["Mo", -4.09, -10.41, -0.08], ["Mo", 4.09, -16.64, -2.12]]}, "notes_on_the_results": {"doubts": ["Even with no defects, the shaken crystal's atoms ended 0.11 Å (rms) from the sites that another functional gave, so the host is unstable, or its structure depends on the functional. Its own distortion is in these values and in the perfect crystal's.", "Even the perfect crystal changed its shape by 3% as it relaxed, from the one that another functional gave, and so may no longer have the named structure."]}, "run_times": ["relaxations with the learned potential PET-MAD, and not DFT, 4 runs (169 to 192 atoms): 38 to 85 s each on 4 vCPUs (AMD EPYC).", "PBEsol relaxation, in VASP, 5 runs (169 to 192 atoms): 1,489 to 5,093 s each on 32 vCPUs (AMD EPYC, Intel Xeon).", "r²SCAN single point with optical matrix elements, in VASP, 6 runs (169 to 192 atoms): 1,226 to 2,109 s each on 32 vCPUs (AMD EPYC, Intel Xeon).", "PBEsol single point with optical matrix elements, in VASP, 6 runs (169 to 192 atoms): 1,075 to 1,472 s each on 32 vCPUs (AMD EPYC, Intel Xeon).", "LDA single point with optical matrix elements, in VASP, 6 runs (169 to 192 atoms): 896 to 1,525 s each on 32 vCPUs (AMD EPYC, Intel Xeon)."]}